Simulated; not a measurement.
{"formula": "Ag2In2SiSe6", "space_group": "Cc", "property": "infrared spectrum", "method": {"name": "r²SCAN+rVV10, from the harmonic vibrations at Γ and the Born charges, with the response to a field in r²SCAN", "program": "dft", "known_error": "In our tests of r²SCAN on 200 measured infrared and Raman lines of 41 crystals, half of the frequencies were within 1.6% and nine in ten within 7%, soft ones worst, but no intensity was compared with a measurement."}, "notes": ["By symmetry, the optical modes are 31A′ + 32A″, seen in both Raman and infrared spectra.", "Only a few kinds of bond are examined in naming a mode's motion, so it may also stretch others.", "The lines are at their harmonic, transverse frequencies. Stability away from Γ wasn't calculated. Intensities are areas, averaged over directions and for a mole of the formula as it's written. A relative one has the largest as 100. Brackets give the direction of the field that is absorbed. Only the main shares of the kinetic energy are given.", "The remaining notes are on the crystal's structure and ground state.", "r²SCAN+rVV10 puts Cu's and Ag's filled d levels too high, so such a compound's gap is typically 0.6 to 1.1 eV too narrow, and can close."], "values": {"infrared_active_lines": 63, "strongest_line_cm-1": 435, "its_intensity_km_per_mol": 357, "total_intensity_km_per_mol": 2041, "highest_polar_longitudinal_frequency_cm-1": 463, "lines": [{"frequency_cm-1": 29, "symmetry": "A″ (∥ b)", "relative_intensity": 0, "raman_active": true, "kinetic_energy": "Ag 69%, Se 26%"}, {"frequency_cm-1": 30, "symmetry": "A′ (⊥ b)", "relative_intensity": 0, "raman_active": true, "kinetic_energy": "Ag 72%, Se 24%"}, {"frequency_cm-1": 31, "symmetry": "A″ (∥ b)", "relative_intensity": 0, "raman_active": true, "kinetic_energy": "Ag 55%, Se 33%"}, {"frequency_cm-1": 33, "symmetry": "A′ (⊥ b)", "relative_intensity": 0, "raman_active": true, "kinetic_energy": "Ag 57%, Se 37%"}, {"frequency_cm-1": 40, "symmetry": "A′ (⊥ b)", "relative_intensity": 0, "raman_active": true, "kinetic_energy": "Ag 37%, In 32%, Se 31%"}, {"frequency_cm-1": 41, "symmetry": "A″ (∥ b)", "relative_intensity": 0, "raman_active": true, "kinetic_energy": "Se 40%, Ag 34%, In 27%"}, {"frequency_cm-1": 44, "symmetry": "A′ (⊥ b)", "relative_intensity": 2, "raman_active": true, "kinetic_energy": "Se 38%, Ag 37%, In 25%"}, {"frequency_cm-1": 44, "symmetry": "A″ (∥ b)", "relative_intensity": 0, "raman_active": true, "kinetic_energy": "Ag 60%, Se 29%"}, {"frequency_cm-1": 45, "symmetry": "A″ (∥ b)", "relative_intensity": 0, "raman_active": true, "kinetic_energy": "Ag 40%, Se 40%, In 19%"}, {"frequency_cm-1": 47, "symmetry": "A′ (⊥ b)", "relative_intensity": 0, "raman_active": true, "kinetic_energy": "In 39%, Se 36%, Ag 23%"}, {"frequency_cm-1": 49, "symmetry": "A″ (∥ b)", "relative_intensity": 0, "raman_active": true, "kinetic_energy": "Ag 47%, In 27%, Se 26%"}, {"frequency_cm-1": 52, "symmetry": "A″ (∥ b)", "relative_intensity": 0, "raman_active": true, "kinetic_energy": "In 40%, Se 36%, Ag 21%"}, {"frequency_cm-1": 54, "symmetry": "A′ (⊥ b)", "relative_intensity": 0, "raman_active": true, "kinetic_energy": "Ag 51%, Se 26%, In 21%"}, {"frequency_cm-1": 59, "symmetry": "A′ (⊥ b)", "relative_intensity": 2, "raman_active": true, "kinetic_energy": "Ag 37%, Se 36%, In 27%"}, {"frequency_cm-1": 60, "symmetry": "A″ (∥ b)", "relative_intensity": 2, "raman_active": true, "kinetic_energy": "In 39%, Se 36%, Ag 24%"}, {"frequency_cm-1": 65, "symmetry": "A′ (⊥ b)", "relative_intensity": 0, "raman_active": true, "kinetic_energy": "Se 40%, In 33%, Ag 23%"}, {"frequency_cm-1": 66, "symmetry": "A″ (∥ b)", "relative_intensity": 0, "raman_active": true, "kinetic_energy": "In 43%, Se 40%, Ag 15%"}, {"frequency_cm-1": 68, "symmetry": "A′ (⊥ b)", "relative_intensity": 0, "raman_active": true, "kinetic_energy": "Se 47%, In 32%, Ag 18%"}, {"frequency_cm-1": 77, "symmetry": "A″ (∥ b)", "relative_intensity": 0, "raman_active": true, "kinetic_energy": "Se 55%, Ag 22%, In 17%"}, {"frequency_cm-1": 80, "symmetry": "A′ (⊥ b)", "relative_intensity": 5, "raman_active": true, "kinetic_energy": "Se 55%, In 22%, Ag 18%"}, {"frequency_cm-1": 83, "symmetry": "A″ (∥ b)", "relative_intensity": 0, "raman_active": true, "kinetic_energy": "Se 50%, In 40%"}, {"frequency_cm-1": 91, "symmetry": "A″ (∥ b)", "relative_intensity": 10, "raman_active": true, "kinetic_energy": "Se 55%, Ag 36%", "motion": "stretches Ag–Se"}, {"frequency_cm-1": 92, "symmetry": "A′ (⊥ b)", "relative_intensity": 12, "raman_active": true, "kinetic_energy": "Se 59%, Ag 23%", "motion": "stretches Ag–Se"}, {"frequency_cm-1": 98, "symmetry": "A′ (⊥ b)", "relative_intensity": 8, "raman_active": true, "kinetic_energy": "Se 62%, Ag 31%", "motion": "stretches Ag–Se"}, {"frequency_cm-1": 103, "symmetry": "A″ (∥ b)", "relative_intensity": 0, "raman_active": true, "kinetic_energy": "Se 44%, Ag 36%, In 15%"}, {"frequency_cm-1": 107, "symmetry": "A′ (⊥ b)", "relative_intensity": 1, "raman_active": true, "kinetic_energy": "Se 53%, Ag 30%"}, {"frequency_cm-1": 114, "symmetry": "A′ (⊥ b)", "relative_intensity": 0, "raman_active": true, "kinetic_energy": "Se 50%, In 27%, Ag 22%"}, {"frequency_cm-1": 116, "symmetry": "A″ (∥ b)", "relative_intensity": 2, "raman_active": true, "kinetic_energy": "Se 71%, Ag 20%", "motion": "stretches Ag–Se"}, {"frequency_cm-1": 121, "symmetry": "A″ (∥ b)", "relative_intensity": 2, "raman_active": true, "kinetic_energy": "Se 76%"}, {"frequency_cm-1": 126, "symmetry": "A″ (∥ b)", "relative_intensity": 0, "raman_active": true, "kinetic_energy": "Se 60%, Ag 26%", "motion": "stretches Ag–Se"}, {"frequency_cm-1": 128, "symmetry": "A′ (⊥ b)", "relative_intensity": 0, "raman_active": true, "kinetic_energy": "Se 75%"}, {"frequency_cm-1": 136, "symmetry": "A′ (⊥ b)", "relative_intensity": 2, "raman_active": true, "kinetic_energy": "Se 71%, Ag 17%", "motion": "bends SiSe₄ groups"}, {"frequency_cm-1": 138, "symmetry": "A″ (∥ b)", "relative_intensity": 2, "raman_active": true, "kinetic_energy": "Se 80%", "motion": "stretches Ag–Se"}, {"frequency_cm-1": 139, "symmetry": "A′ (⊥ b)", "relative_intensity": 10, "raman_active": true, "kinetic_energy": "Se 80%, Ag 16%", "motion": "stretches Ag–Se"}, {"frequency_cm-1": 146, "symmetry": "A″ (∥ b)", "relative_intensity": 2, "raman_active": true, "kinetic_energy": "Se 74%, Ag 16%", "motion": "stretches Ag–Se"}, {"frequency_cm-1": 153, "symmetry": "A″ (∥ b)", "relative_intensity": 0, "raman_active": true, "kinetic_energy": "Se 82%", "motion": "stretches Ag–Se"}, {"frequency_cm-1": 154, "symmetry": "A′ (⊥ b)", "relative_intensity": 22, "raman_active": true, "kinetic_energy": "Se 78%, Ag 17%", "motion": "stretches Ag–Se"}, {"frequency_cm-1": 158, "symmetry": "A″ (∥ b)", "relative_intensity": 3, "raman_active": true, "kinetic_energy": "Se 77%", "motion": "stretches Ag–Se"}, {"frequency_cm-1": 161, "symmetry": "A′ (⊥ b)", "relative_intensity": 4, "raman_active": true, "kinetic_energy": "Se 76%", "motion": "stretches Ag–Se"}, {"frequency_cm-1": 172, "symmetry": "A″ (∥ b)", "relative_intensity": 0, "raman_active": true, "kinetic_energy": "Se 93%", "motion": "stretches In–Se"}, {"frequency_cm-1": 174, "symmetry": "A′ (⊥ b)", "relative_intensity": 28, "raman_active": true, "kinetic_energy": "Se 69%, In 31%", "motion": "stretches In–Se"}, {"frequency_cm-1": 175, "symmetry": "A′ (⊥ b)", "relative_intensity": 3, "raman_active": true, "kinetic_energy": "Se 95%", "motion": "stretches In–Se"}, {"frequency_cm-1": 175, "symmetry": "A″ (∥ b)", "relative_intensity": 15, "raman_active": true, "kinetic_energy": "Se 70%, In 30%", "motion": "stretches In–Se"}, {"frequency_cm-1": 178, "symmetry": "A′ (⊥ b)", "relative_intensity": 6, "raman_active": true, "kinetic_energy": "Se 92%", "motion": "stretches In–Se"}, {"frequency_cm-1": 180, "symmetry": "A″ (∥ b)", "relative_intensity": 0, "raman_active": true, "kinetic_energy": "Se 94%", "motion": "stretches In–Se and Ag–Se"}, {"frequency_cm-1": 186, "symmetry": "A′ (⊥ b)", "relative_intensity": 42, "raman_active": true, "kinetic_energy": "Se 71%, In 29%", "motion": "stretches In–Se"}, {"frequency_cm-1": 194, "symmetry": "A″ (∥ b)", "relative_intensity": 2, "raman_active": true, "kinetic_energy": "Se 71%, In 29%", "motion": "stretches In–Se"}, {"frequency_cm-1": 198, "symmetry": "A′ (⊥ b)", "relative_intensity": 20, "raman_active": true, "kinetic_energy": "Se 66%, In 34%", "motion": "stretches In–Se"}, {"frequency_cm-1": 203, "symmetry": "A″ (∥ b)", "relative_intensity": 7, "raman_active": true, "kinetic_energy": "Se 64%, In 35%", "motion": "stretches In–Se"}, {"frequency_cm-1": 205, "symmetry": "A″ (∥ b)", "relative_intensity": 15, "raman_active": true, "kinetic_energy": "Se 60%, In 40%", "motion": "stretches In–Se"}, {"frequency_cm-1": 209, "symmetry": "A′ (⊥ b)", "relative_intensity": 22, "raman_active": true, "kinetic_energy": "Se 62%, In 37%", "motion": "stretches In–Se"}, {"frequency_cm-1": 213, "symmetry": "A′ (⊥ b)", "relative_intensity": 20, "raman_active": true, "kinetic_energy": "Se 63%, In 36%", "motion": "stretches In–Se"}, {"frequency_cm-1": 213, "symmetry": "A″ (∥ b)", "relative_intensity": 7, "raman_active": true, "kinetic_energy": "Se 62%, In 37%", "motion": "stretches In–Se"}, {"frequency_cm-1": 215, "symmetry": "A′ (⊥ b)", "relative_intensity": 2, "raman_active": true, "kinetic_energy": "Se 59%, In 41%", "motion": "stretches In–Se"}, {"frequency_cm-1": 219, "symmetry": "A″ (∥ b)", "relative_intensity": 3, "raman_active": true, "kinetic_energy": "Se 58%, In 42%", "motion": "stretches In–Se"}, {"frequency_cm-1": 235, "symmetry": "A″ (∥ b)", "relative_intensity": 3, "raman_active": true, "kinetic_energy": "Se 97%", "motion": "stretches Si–Se symmetrically"}, {"frequency_cm-1": 243, "symmetry": "A′ (⊥ b)", "relative_intensity": 0, "raman_active": true, "kinetic_energy": "Se 98%", "motion": "stretches Si–Se symmetrically"}, {"frequency_cm-1": 415, "symmetry": "A′ (⊥ b)", "relative_intensity": 51, "raman_active": true, "kinetic_energy": "Si 83%, Se 17%", "motion": "stretches Si–Se antisymmetrically"}, {"frequency_cm-1": 418, "symmetry": "A″ (∥ b)", "relative_intensity": 53, "raman_active": true, "kinetic_energy": "Si 83%, Se 16%", "motion": "stretches Si–Se antisymmetrically"}, {"frequency_cm-1": 435, "symmetry": "A′ (⊥ b)", "relative_intensity": 100, "raman_active": true, "kinetic_energy": "Si 83%, Se 16%", "motion": "stretches Si–Se antisymmetrically"}, {"frequency_cm-1": 442, "symmetry": "A″ (∥ b)", "relative_intensity": 0, "raman_active": true, "kinetic_energy": "Si 81%, Se 18%", "motion": "stretches Si–Se antisymmetrically"}, {"frequency_cm-1": 456, "symmetry": "A″ (∥ b)", "relative_intensity": 33, "raman_active": true, "kinetic_energy": "Si 83%, Se 17%", "motion": "stretches Si–Se antisymmetrically"}, {"frequency_cm-1": 458, "symmetry": "A′ (⊥ b)", "relative_intensity": 43, "raman_active": true, "kinetic_energy": "Si 83%, Se 17%", "motion": "stretches Si–Se antisymmetrically"}]}, "structure": {"cell": {"a": 12.702, "b": 7.45, "c": 12.642, "beta": 109.45}, "sites": [["Ag", "4a", 0, 0.0918, 0], ["Ag", "4a", 0.2013, 0.2931, 0.6633], ["In", "4a", 0.0198, 0.4047, 0.3087], ["In", "4a", 0.3376, 0.0598, 0.0079], ["Si", "4a", 0.2723, 0.2356, 0.25], ["Se", "4a", 0.0107, 0.2617, 0.494], ["Se", "4a", 0.1962, 0.0058, 0.8043], ["Se", "4a", 0.1976, 0.2674, 0.0619], ["Se", "4a", 0.2285, 0.4796, 0.335], ["Se", "4a", 0.392, 0.2391, 0.6214], ["Se", "4a", 0.4598, 0.2466, 0.2946]], "relaxed_in": "r²SCAN+rVV10", "starting_structure": "a calculated one from the Materials Project"}, "ground_state": {"method": "r²SCAN+rVV10", "program": "dft", "energy_above_hull_meV_per_atom": 0, "magnetic_order": "none"}, "notes_on_the_results": {"notes": ["The Born charges, as means over directions and each element's atoms, are 1.23 for Ag, 2.83 for In, 2.63 for Si and −1.79 for Se. A line's dipole needn't follow from the mean Born charges, since their principal values run from 2.19 to 3.35 for In, from 1.99 to 2.99 for Si and from −2.69 to −0.98 for Se."]}, "run_times": {"this_property": ["r²SCAN+rVV10 finite-difference Γ-point phonons with their ground state (22 atoms, 48 k-points): 38 s on one H100 GPU.", "r²SCAN DFPT permittivity and Born charges with their ground state (22 atoms, 48 k-points, 216-point k-mesh for the density and further k-points of its own for the field's response): 16 s on one H100 GPU.", "Together these used 54 s of an H100."]}}